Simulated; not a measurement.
{"formula": "Zr2NiGeSi", "space_group": "C2/m", "property": "band gap", "method": {"name": "HSE06, without phonons or spin–orbit coupling", "program": "dft", "known_error": "In our tests HSE06 closed several narrow gaps, of up to 0.3 eV, and an optical one of 0.75 eV. A zero can also be false where the real crystal has a lower symmetry."}, "values": {"band_gap_eV": 0.0}, "structure": {"cell": {"a": 9.887, "b": 3.908, "c": 9.611, "beta": 118.04}, "sites": [["Zr", "4i", -0.0001, 0, 0.3292], ["Zr", "4i", 0.1893, 0, 0.1066], ["Ni", "4i", 0.2768, 0, 0.6391], ["Ge", "4i", 0.4782, 0, 0.1212], ["Si", "4i", 0.3551, 0, 0.4351]], "relaxed_in": "r²SCAN", "starting_structure": "a guess, made by putting other elements into another crystal's structure, and relaxing or resizing it with learned potentials"}, "ground_state": {"method": "r²SCAN", "program": "dft", "energy_above_hull_meV_per_atom": 0, "band_gap_eV": 0.0, "magnetic_order": "none"}, "run_times": {"this_property": ["HSE06 single point with band energies (10 atoms, 120 k-points, bands at 10 k-points): 5.0 min on 16 vCPUs (AMD EPYC)."]}}